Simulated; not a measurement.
{"formula": "Y3Si5ON9", "space_group": "Pbcm", "property": "surface energy and band edges", "of": {"face": "(0 2 1)", "terminations": ["SiON0.5 (out of SiON), with N at 0.22 Å beneath it as cut", "0.5 N (out of SiON), with Y at 0.19 Å beneath it as cut"]}, "method": {"name": "r²SCAN on a slab", "program": "dft"}, "notes": ["The cut shares one plane's atoms unevenly between the two sides, and a face that ends in a whole plane can have very different values.", "The slab's two sides differ, so its energy and stress are their means, and any pair of numbers is in the order of the terminations.", "The slab is bare and stoichiometric. A learned potential (PET-OMat) chose its cut.", "The remaining notes are on the crystal's structure and ground state.", "The gap in r²SCAN is typically 20 to 30% too narrow, by our tests."], "caution": "Some of these results are doubtful; see the notes after them.", "structure": {"cell": {"a": 4.974, "b": 16.15, "c": 10.664}, "sites": [["Y", "4d", 0.2961, 0.204, 0.25], ["Y", "8e", 0.3375, 0.0999, 0.5713], ["Si", "4c", 0.8176, 0.25, 0], ["Si", "4d", 0.2511, 0.83, 0.25], ["Si", "4d", 0.3901, 0.027, 0.25], ["Si", "8e", 0.1042, 0.5762, 0.1037], ["O", "4d", 0.0818, 0.3329, 0.25], ["N", "4a", 0, 0, 0], ["N", "4d", 0.0588, 0.0629, 0.25], ["N", "4d", 0.404, 0.9242, 0.25], ["N", "8e", 0.0231, 0.1706, 0.056], ["N", "8e", 0.3895, 0.7176, 0.621], ["N", "8e", 0.4471, 0.5676, 0.1203]], "relaxed_in": "r²SCAN", "starting_structure": "a measured one from the Crystallography Open Database", "slab": {"atoms": 216, "thickness_A": 19.3, "surface_cell": {"a": 4.97, "b": 26.75, "gamma": 90.0}}}, "values": {"mean_surface_energy_J_per_m2": null, "ionisation_energy_eV": null, "electron_affinity_eV": null}, "ground_state": {"method": "r²SCAN", "program": "dft", "energy_above_hull_meV_per_atom": 0, "magnetic_order": "none"}, "notes_on_the_results": {"notes": ["As cut, the slab has an electric field inside, from a polar cut or from charge that passes between its sides, and it wasn't relaxed. Another termination of this face needn't have one. Such a field tilts a slab's levels, and makes its energy depend on its thickness. So its figures are unreliable, and none is given as a value.", "The cut breaks 10.5 Y–N (2.33 to 2.81 Å), 6.0 Si–N (1.66 to 1.75 Å) and 4.5 Y–O (2.34 to 2.54 Å) bonds per nm², for the two new faces together."], "on_the_method": {"known_error": "None applies, since it gives no value."}}, "run_times": {"this_property": ["The learned potential PET-OMat, first guess at the structure, which DFT may not use (72 atoms): 14 s on 4 vCPUs (AMD EPYC).", "The learned potential PET-OMat, screening and relaxations of candidate slabs, 7 runs: from 12 s (at most 128 atoms) to 8.5 min (at most 200 atoms, 1 face) on 16 vCPUs (AMD EPYC), summing to 27 min.", "r²SCAN single point, 20 runs: from 13 s (72 atoms, 20 k-points) to 14 min (216 atoms, 33 k-points, cell with vacuum) on 16 vCPUs (AMD EPYC), summing to 59 min.", "r²SCAN single point (216 atoms, 33 k-points, cell with vacuum): 8.9 min on 32 vCPUs (AMD EPYC).", "r²SCAN relaxation in a fixed cell, 2 runs (8 k-points, cell with vacuum, 6 steps): 37 s (72 atoms) and 84 s (144 atoms) on 16 vCPUs (AMD EPYC).", "r²SCAN single point with band energies, 3 runs: from 12 s (72 atoms, 20 k-points, bands at 1 k-point) to 3.0 min (144 atoms, 10 k-points, bands at 18 k-points, cell with vacuum) on 16 vCPUs (AMD EPYC), summing to 3.5 min.", "HSE06 single point (72 atoms, 8 k-points): 39 s on 32 vCPUs (AMD EPYC).", "HSE06 single point (72 atoms, 6 k-points, cell with vacuum): 2.0 min on 16 vCPUs (AMD EPYC).", "Together these used 30 vCPU-hours.", "These runs were for 6 cuts of its faces together."]}}